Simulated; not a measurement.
{"formula": "K3NbS4", "space_group": "Pnma", "property": "infrared spectrum", "method": {"name": "r²SCAN+rVV10, from the harmonic vibrations at Γ and the Born charges, with the response to a field in r²SCAN", "program": "dft", "known_error": "In our tests of r²SCAN on 200 measured infrared and Raman lines of 41 crystals, half of the frequencies were within 1.6% and nine in ten within 7%, soft ones worst, but no intensity was compared with a measurement."}, "notes": ["By symmetry, the optical modes are 14Ag + 10B1g + 14B2g + 10B3g, seen in Raman spectra alone; 13B1u + 9B2u + 13B3u, seen in infrared spectra alone; and 10Au, seen in neither.", "Only a few kinds of bond are examined in naming a mode's motion, so it may also stretch others.", "The lines are at their harmonic, transverse frequencies. Stability away from Γ wasn't calculated. Intensities are areas, averaged over directions and for a mole of the formula as it's written. A relative one has the largest as 100, and is null where symmetry forbids the line. Brackets give the direction of the field that is absorbed. Only the main shares of the kinetic energy are given.", "The remaining notes are on the crystal's structure and ground state.", "The gap in r²SCAN+rVV10 is typically 20 to 30% too narrow, by our tests."], "values": {"infrared_active_lines": 35, "strongest_line_cm-1": 440, "its_intensity_km_per_mol": 464, "total_intensity_km_per_mol": 1767, "highest_polar_longitudinal_frequency_cm-1": 472, "lines": [{"frequency_cm-1": 36, "symmetry": "B3g", "relative_intensity": null, "raman_active": true, "kinetic_energy": "K 62%, S 27%"}, {"frequency_cm-1": 37, "symmetry": "B1g", "relative_intensity": null, "raman_active": true, "kinetic_energy": "K 48%, S 46%"}, {"frequency_cm-1": 47, "symmetry": "B1u (∥ c)", "relative_intensity": 0, "raman_active": false, "kinetic_energy": "S 38%, Nb 33%, K 28%", "motion": "shifts NbS₄ groups"}, {"frequency_cm-1": 49, "symmetry": "B2u (∥ b)", "relative_intensity": 12, "raman_active": false, "kinetic_energy": "K 57%, S 39%"}, {"frequency_cm-1": 53, "symmetry": "Au", "relative_intensity": null, "raman_active": false, "kinetic_energy": "S 54%, Nb 24%, K 22%"}, {"frequency_cm-1": 53, "symmetry": "B2g", "relative_intensity": null, "raman_active": true, "kinetic_energy": "S 44%, Nb 35%, K 21%", "motion": "shifts NbS₄ groups"}, {"frequency_cm-1": 57, "symmetry": "Au", "relative_intensity": null, "raman_active": false, "kinetic_energy": "K 69%, S 31%"}, {"frequency_cm-1": 63, "symmetry": "Ag", "relative_intensity": null, "raman_active": true, "kinetic_energy": "K 36%, S 35%, Nb 29%", "motion": "shifts NbS₄ groups"}, {"frequency_cm-1": 64, "symmetry": "B3g", "relative_intensity": null, "raman_active": true, "kinetic_energy": "S 53%, K 27%, Nb 20%"}, {"frequency_cm-1": 64, "symmetry": "Ag", "relative_intensity": null, "raman_active": true, "kinetic_energy": "S 40%, Nb 37%, K 23%", "motion": "shifts NbS₄ groups"}, {"frequency_cm-1": 70, "symmetry": "Au", "relative_intensity": null, "raman_active": false, "kinetic_energy": "K 53%, S 32%"}, {"frequency_cm-1": 73, "symmetry": "B1g", "relative_intensity": null, "raman_active": true, "kinetic_energy": "K 61%, S 33%"}, {"frequency_cm-1": 75, "symmetry": "B2g", "relative_intensity": null, "raman_active": true, "kinetic_energy": "K 44%, S 31%, Nb 25%"}, {"frequency_cm-1": 76, "symmetry": "B2u (∥ b)", "relative_intensity": 0, "raman_active": false, "kinetic_energy": "S 52%, K 48%"}, {"frequency_cm-1": 76, "symmetry": "B1u (∥ c)", "relative_intensity": 0, "raman_active": false, "kinetic_energy": "S 52%, K 45%"}, {"frequency_cm-1": 77, "symmetry": "B3u (∥ a)", "relative_intensity": 0, "raman_active": false, "kinetic_energy": "S 40%, Nb 39%, K 21%", "motion": "shifts NbS₄ groups"}, {"frequency_cm-1": 77, "symmetry": "Ag", "relative_intensity": null, "raman_active": true, "kinetic_energy": "S 48%, K 46%"}, {"frequency_cm-1": 78, "symmetry": "B3g", "relative_intensity": null, "raman_active": true, "kinetic_energy": "S 51%, K 41%"}, {"frequency_cm-1": 80, "symmetry": "B1g", "relative_intensity": null, "raman_active": true, "kinetic_energy": "S 61%, K 24%"}, {"frequency_cm-1": 80, "symmetry": "B3u (∥ a)", "relative_intensity": 0, "raman_active": false, "kinetic_energy": "K 76%, S 23%"}, {"frequency_cm-1": 83, "symmetry": "B2u (∥ b)", "relative_intensity": 0, "raman_active": false, "kinetic_energy": "S 59%, K 40%", "motion": "turns NbS₄ groups"}, {"frequency_cm-1": 84, "symmetry": "B2g", "relative_intensity": null, "raman_active": true, "kinetic_energy": "S 56%, K 33%"}, {"frequency_cm-1": 91, "symmetry": "B3u (∥ a)", "relative_intensity": 0, "raman_active": false, "kinetic_energy": "K 55%, S 42%"}, {"frequency_cm-1": 91, "symmetry": "Au", "relative_intensity": null, "raman_active": false, "kinetic_energy": "S 76%, K 23%", "motion": "turns NbS₄ groups"}, {"frequency_cm-1": 93, "symmetry": "B1g", "relative_intensity": null, "raman_active": true, "kinetic_energy": "K 49%, S 40%"}, {"frequency_cm-1": 94, "symmetry": "Ag", "relative_intensity": null, "raman_active": true, "kinetic_energy": "K 93%"}, {"frequency_cm-1": 95, "symmetry": "Au", "relative_intensity": null, "raman_active": false, "kinetic_energy": "K 79%, S 21%"}, {"frequency_cm-1": 97, "symmetry": "B2u (∥ b)", "relative_intensity": 4, "raman_active": false, "kinetic_energy": "K 87%"}, {"frequency_cm-1": 100, "symmetry": "Ag", "relative_intensity": null, "raman_active": true, "kinetic_energy": "K 77%, S 22%"}, {"frequency_cm-1": 102, "symmetry": "B3g", "relative_intensity": null, "raman_active": true, "kinetic_energy": "S 65%, K 33%", "motion": "turns NbS₄ groups"}, {"frequency_cm-1": 104, "symmetry": "B1g", "relative_intensity": null, "raman_active": true, "kinetic_energy": "K 95%"}, {"frequency_cm-1": 105, "symmetry": "B1u (∥ c)", "relative_intensity": 10, "raman_active": false, "kinetic_energy": "K 84%"}, {"frequency_cm-1": 106, "symmetry": "B3u (∥ a)", "relative_intensity": 6, "raman_active": false, "kinetic_energy": "K 68%, S 30%"}, {"frequency_cm-1": 109, "symmetry": "B3g", "relative_intensity": null, "raman_active": true, "kinetic_energy": "K 67%, S 33%"}, {"frequency_cm-1": 110, "symmetry": "B2g", "relative_intensity": null, "raman_active": true, "kinetic_energy": "K 88%"}, {"frequency_cm-1": 112, "symmetry": "B1u (∥ c)", "relative_intensity": 2, "raman_active": false, "kinetic_energy": "K 65%, S 31%"}, {"frequency_cm-1": 113, "symmetry": "B2g", "relative_intensity": null, "raman_active": true, "kinetic_energy": "K 76%, S 19%"}, {"frequency_cm-1": 118, "symmetry": "Au", "relative_intensity": null, "raman_active": false, "kinetic_energy": "K 89%"}, {"frequency_cm-1": 121, "symmetry": "B1u (∥ c)", "relative_intensity": 19, "raman_active": false, "kinetic_energy": "K 71%, S 23%"}, {"frequency_cm-1": 121, "symmetry": "Ag", "relative_intensity": null, "raman_active": true, "kinetic_energy": "K 56%, S 33%"}, {"frequency_cm-1": 121, "symmetry": "B2g", "relative_intensity": null, "raman_active": true, "kinetic_energy": "K 75%"}, {"frequency_cm-1": 121, "symmetry": "B3g", "relative_intensity": null, "raman_active": true, "kinetic_energy": "K 70%, S 24%"}, {"frequency_cm-1": 125, "symmetry": "B2u (∥ b)", "relative_intensity": 2, "raman_active": false, "kinetic_energy": "K 60%, S 39%"}, {"frequency_cm-1": 125, "symmetry": "B2g", "relative_intensity": null, "raman_active": true, "kinetic_energy": "K 69%, S 26%"}, {"frequency_cm-1": 126, "symmetry": "B3u (∥ a)", "relative_intensity": 0, "raman_active": false, "kinetic_energy": "K 72%, S 24%"}, {"frequency_cm-1": 127, "symmetry": "B1g", "relative_intensity": null, "raman_active": true, "kinetic_energy": "S 51%, K 39%"}, {"frequency_cm-1": 128, "symmetry": "B3g", "relative_intensity": null, "raman_active": true, "kinetic_energy": "K 83%, S 17%"}, {"frequency_cm-1": 129, "symmetry": "B1g", "relative_intensity": null, "raman_active": true, "kinetic_energy": "K 65%, S 31%"}, {"frequency_cm-1": 129, "symmetry": "B3u (∥ a)", "relative_intensity": 18, "raman_active": false, "kinetic_energy": "K 69%, Nb 15%, S 15%"}, {"frequency_cm-1": 133, "symmetry": "Ag", "relative_intensity": null, "raman_active": true, "kinetic_energy": "K 59%, S 36%"}, {"frequency_cm-1": 136, "symmetry": "B1u (∥ c)", "relative_intensity": 1, "raman_active": false, "kinetic_energy": "K 78%, S 19%"}, {"frequency_cm-1": 139, "symmetry": "Ag", "relative_intensity": null, "raman_active": true, "kinetic_energy": "K 80%, S 19%"}, {"frequency_cm-1": 140, "symmetry": "B2g", "relative_intensity": null, "raman_active": true, "kinetic_energy": "K 61%, S 39%"}, {"frequency_cm-1": 144, "symmetry": "B3u (∥ a)", "relative_intensity": 6, "raman_active": false, "kinetic_energy": "K 76%"}, {"frequency_cm-1": 144, "symmetry": "B2u (∥ b)", "relative_intensity": 14, "raman_active": false, "kinetic_energy": "K 67%, S 21%"}, {"frequency_cm-1": 148, "symmetry": "B1u (∥ c)", "relative_intensity": 2, "raman_active": false, "kinetic_energy": "K 77%"}, {"frequency_cm-1": 156, "symmetry": "Au", "relative_intensity": null, "raman_active": false, "kinetic_energy": "K 58%, S 32%"}, {"frequency_cm-1": 165, "symmetry": "B1u (∥ c)", "relative_intensity": 1, "raman_active": false, "kinetic_energy": "S 77%", "motion": "bends NbS₄ groups"}, {"frequency_cm-1": 169, "symmetry": "Au", "relative_intensity": null, "raman_active": false, "kinetic_energy": "S 92%", "motion": "bends NbS₄ groups"}, {"frequency_cm-1": 171, "symmetry": "B2u (∥ b)", "relative_intensity": 0, "raman_active": false, "kinetic_energy": "S 91%", "motion": "bends NbS₄ groups"}, {"frequency_cm-1": 172, "symmetry": "B2g", "relative_intensity": null, "raman_active": true, "kinetic_energy": "S 65%, K 22%", "motion": "bends NbS₄ groups"}, {"frequency_cm-1": 172, "symmetry": "Ag", "relative_intensity": null, "raman_active": true, "kinetic_energy": "S 71%, Nb 16%", "motion": "bends NbS₄ groups"}, {"frequency_cm-1": 173, "symmetry": "B3u (∥ a)", "relative_intensity": 0, "raman_active": false, "kinetic_energy": "S 88%", "motion": "bends NbS₄ groups"}, {"frequency_cm-1": 180, "symmetry": "B3u (∥ a)", "relative_intensity": 0, "raman_active": false, "kinetic_energy": "S 77%, Nb 19%", "motion": "bends NbS₄ groups"}, {"frequency_cm-1": 182, "symmetry": "B1g", "relative_intensity": null, "raman_active": true, "kinetic_energy": "S 86%", "motion": "bends NbS₄ groups"}, {"frequency_cm-1": 185, "symmetry": "Au", "relative_intensity": null, "raman_active": false, "kinetic_energy": "S 87%", "motion": "bends NbS₄ groups"}, {"frequency_cm-1": 185, "symmetry": "Ag", "relative_intensity": null, "raman_active": true, "kinetic_energy": "S 82%", "motion": "bends NbS₄ groups"}, {"frequency_cm-1": 186, "symmetry": "B1u (∥ c)", "relative_intensity": 0, "raman_active": false, "kinetic_energy": "S 81%", "motion": "bends NbS₄ groups"}, {"frequency_cm-1": 186, "symmetry": "Ag", "relative_intensity": null, "raman_active": true, "kinetic_energy": "S 81%", "motion": "bends NbS₄ groups"}, {"frequency_cm-1": 187, "symmetry": "B3g", "relative_intensity": null, "raman_active": true, "kinetic_energy": "S 86%", "motion": "bends NbS₄ groups"}, {"frequency_cm-1": 188, "symmetry": "B2g", "relative_intensity": null, "raman_active": true, "kinetic_energy": "S 80%", "motion": "bends NbS₄ groups"}, {"frequency_cm-1": 191, "symmetry": "B3u (∥ a)", "relative_intensity": 9, "raman_active": false, "kinetic_energy": "S 76%", "motion": "bends NbS₄ groups"}, {"frequency_cm-1": 192, "symmetry": "B1g", "relative_intensity": null, "raman_active": true, "kinetic_energy": "S 82%", "motion": "bends NbS₄ groups"}, {"frequency_cm-1": 193, "symmetry": "B1u (∥ c)", "relative_intensity": 0, "raman_active": false, "kinetic_energy": "S 85%", "motion": "bends NbS₄ groups"}, {"frequency_cm-1": 194, "symmetry": "B2g", "relative_intensity": null, "raman_active": true, "kinetic_energy": "S 85%", "motion": "bends NbS₄ groups"}, {"frequency_cm-1": 195, "symmetry": "B2u (∥ b)", "relative_intensity": 4, "raman_active": false, "kinetic_energy": "S 86%", "motion": "bends NbS₄ groups"}, {"frequency_cm-1": 196, "symmetry": "B3g", "relative_intensity": null, "raman_active": true, "kinetic_energy": "S 79%", "motion": "bends NbS₄ groups"}, {"frequency_cm-1": 431, "symmetry": "B1u (∥ c)", "relative_intensity": 15, "raman_active": false, "kinetic_energy": "S 93%", "motion": "stretches Nb–S"}, {"frequency_cm-1": 431, "symmetry": "B3u (∥ a)", "relative_intensity": 8, "raman_active": false, "kinetic_energy": "S 96%", "motion": "stretches Nb–S"}, {"frequency_cm-1": 432, "symmetry": "B2g", "relative_intensity": null, "raman_active": true, "kinetic_energy": "S 96%", "motion": "stretches Nb–S"}, {"frequency_cm-1": 432, "symmetry": "Ag", "relative_intensity": null, "raman_active": true, "kinetic_energy": "S 92%", "motion": "stretches Nb–S"}, {"frequency_cm-1": 440, "symmetry": "B2u (∥ b)", "relative_intensity": 100, "raman_active": false, "kinetic_energy": "S 63%, Nb 37%", "motion": "stretches Nb–S antisymmetrically"}, {"frequency_cm-1": 440, "symmetry": "B3u (∥ a)", "relative_intensity": 50, "raman_active": false, "kinetic_energy": "S 69%, Nb 31%", "motion": "stretches Nb–S antisymmetrically"}, {"frequency_cm-1": 440, "symmetry": "B1u (∥ c)", "relative_intensity": 50, "raman_active": false, "kinetic_energy": "S 69%, Nb 30%", "motion": "stretches Nb–S antisymmetrically"}, {"frequency_cm-1": 442, "symmetry": "Ag", "relative_intensity": null, "raman_active": true, "kinetic_energy": "S 69%, Nb 30%", "motion": "stretches Nb–S antisymmetrically"}, {"frequency_cm-1": 442, "symmetry": "Au", "relative_intensity": null, "raman_active": false, "kinetic_energy": "S 63%, Nb 37%", "motion": "stretches Nb–S antisymmetrically"}, {"frequency_cm-1": 445, "symmetry": "Ag", "relative_intensity": null, "raman_active": true, "kinetic_energy": "S 70%, Nb 30%", "motion": "stretches Nb–S antisymmetrically"}, {"frequency_cm-1": 447, "symmetry": "B2g", "relative_intensity": null, "raman_active": true, "kinetic_energy": "S 70%, Nb 29%", "motion": "stretches Nb–S antisymmetrically"}, {"frequency_cm-1": 452, "symmetry": "B1u (∥ c)", "relative_intensity": 23, "raman_active": false, "kinetic_energy": "S 68%, Nb 32%", "motion": "stretches Nb–S antisymmetrically"}, {"frequency_cm-1": 456, "symmetry": "B3u (∥ a)", "relative_intensity": 21, "raman_active": false, "kinetic_energy": "S 67%, Nb 33%", "motion": "stretches Nb–S antisymmetrically"}, {"frequency_cm-1": 458, "symmetry": "B3g", "relative_intensity": null, "raman_active": true, "kinetic_energy": "S 65%, Nb 35%", "motion": "stretches Nb–S antisymmetrically"}, {"frequency_cm-1": 463, "symmetry": "B2g", "relative_intensity": null, "raman_active": true, "kinetic_energy": "S 67%, Nb 32%", "motion": "stretches Nb–S antisymmetrically"}, {"frequency_cm-1": 464, "symmetry": "B1g", "relative_intensity": null, "raman_active": true, "kinetic_energy": "S 66%, Nb 34%", "motion": "stretches Nb–S antisymmetrically"}]}, "structure": {"cell": {"a": 9.24, "b": 10.614, "c": 9.349}, "sites": [["K", "4c", 0.1346, 0.25, 0.0827], ["K", "8d", 0.0564, 0.5443, 0.289], ["Nb", "4c", 0.2138, 0.25, 0.5139], ["S", "4c", 0.1916, 0.25, 0.7561], ["S", "4c", 0.4879, 0.25, 0.0852], ["S", "8d", 0.1661, 0.5726, 0.9479]], "relaxed_in": "r²SCAN+rVV10", "starting_structure": "a calculated one from the Materials Project"}, "ground_state": {"method": "r²SCAN+rVV10", "program": "dft", "energy_above_hull_meV_per_atom": 0, "magnetic_order": "none"}, "notes_on_the_results": {"notes": ["The Born charges, as means over directions and each element's atoms, are 1.20 for K, 2.57 for Nb and −1.54 for S. A line's dipole needn't follow from the mean Born charges, since their principal values run from 0.91 to 1.50 for K and from −3.02 to −0.78 for S."]}, "run_times": {"this_property": ["r²SCAN+rVV10 finite-difference Γ-point phonons with their ground state (32 atoms, 3×3×3 k-mesh): 6.2 min on 16 vCPUs (Intel Xeon).", "r²SCAN DFPT permittivity and Born charges with their ground state (32 atoms, 3×3×3 k-mesh, further k-points of its own for the field's response): 38 s on 16 vCPUs (AMD EPYC).", "Together these used 1.8 vCPU-hours."]}}